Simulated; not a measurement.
{"formula": "Hf3Ni4Sb2As2", "space_group": "I-42m", "property": "effective masses", "method": {"name": "r²SCAN without spin–orbit coupling or phonons, as the bare bands' conductivity masses, averaged over each edge's carriers at 300 K", "program": "The DFT code and BoltzTraP2 26.3.1", "known_error": "We have no test on the edges of a gap that may lie between d levels, whose masses depend strongly on the functional."}, "notes": ["A carrier's mass is the harmonic mean over directions.", "The distance to the next band is the least at one k-point, among the states within 0.1 eV of the edge.", "Coordinates of k are in the reciprocal axes of the conventional cell."], "caution": "The crystal's structure or ground state is in some doubt; see the notes after the results.", "values": {"electron_mass_mₑ": 0.39, "electron_masses_by_direction_mₑ": {"in the ab plane": 0.29, "along c": 1.3}, "electron_density_of_states_mass_mₑ": 0.46, "effective_density_of_conduction_states_at_300_K_per_cm3": 7.9e+18, "conduction_bottom_at": "zone-boundary point k = (0, 0, 1)", "distance_to_the_next_conduction_band_eV": 0.14, "hole_mass_mₑ": 0.87, "hole_masses_by_direction_mₑ": {"in the ab plane": 0.85, "along c": 0.89}, "hole_density_of_states_mass_mₑ": 2.5, "effective_density_of_valence_states_at_300_K_per_cm3": 1e+20, "valence_top_at": "Γ", "distance_to_the_next_valence_band_eV": 0.0}, "structure": {"cell": {"a": 5.969, "c": 11.409}, "sites": [["Hf", "2a", 0, 0, 0], ["Hf", "4d", 0, 0.5, 0.25], ["Ni", "8i", 0.2431, 0.2431, 0.1229], ["Sb", "4e", 0, 0, 0.2647], ["As", "4c", 0, 0.5, 0]], "relaxed_in": "r²SCAN", "starting_structure": "a calculated one from the Open Quantum Materials Database"}, "ground_state": {"method": "r²SCAN", "program": "dft", "energy_above_hull_meV_per_atom": 49, "magnetic_order": "none"}, "notes_on_the_results": {"notes": ["The remaining notes are on the crystal's structure and ground state.", "Without spin–orbit coupling, a narrow gap in r²SCAN of a compound of Sb, Te, Hg or Tl can be too wide as well as too narrow."]}, "run_times": {"this_property": ["r²SCAN single point with band energies (11 atoms, 147 k-points, bands at 30 k-points): 21 s on 4 vCPUs (AMD EPYC).", "r²SCAN single point with band energies, 5 runs (11 atoms, 147 k-points): from 23 s (bands at 250 k-points) to 57 s (bands at 320 k-points) on 16 vCPUs (AMD EPYC), summing to 3.2 min.", "BoltzTraP2, band interpolation and Boltzmann transport (11 atoms, 6 bands, 651 irreducible k-points): 14 s on 4 vCPUs (AMD EPYC).", "Together these used 54 vCPU-minutes."]}}